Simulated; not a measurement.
{"fragment": "CFCCHC(CF2)O", "formula": "C5HOF3", "face": "θ-CuAl₂(001)", "about": "Part of a network of reactions for the thermal atomic layer deposition of CuAl2 on itself. The slab was cut from the crystal at rev-vdW-DF2's lattice (a = 6.044, c = 4.870 Å), and is 7.1 Å thick, with its lowest 55% of atoms held and Al outermost. In rev-vdW-DF2 it had the lowest surface energy of 29 endings of 9 low-index faces that aren't polar, each in its smallest cell, at chemical potentials midway between those of the film's equilibria with its two neighbouring solids. In rev-vdW-DF2's tests of this slab with Cl, CO and an adatom, a finer k-mesh than the energies' moved an energy of adsorption by up to 0.07 eV (5.8%), a wider cell (where the site was the same) by 0.02 eV (1.8%), and more held layers by 0.10 eV (8.0%), where the percentages are of those energies' mean size. The film is taken to be this form of the crystal, though it may grow in another, or be amorphous.", "method": "Plane-wave PAW DFT. rev-vdW-DF2 made the structures and vibrations, from starts that learned potentials proposed, and r²SCAN+rVV10, optB88-vdW and RPBE are single points on those structures. optB88-vdW is close kin to rev-vdW-DF2, so their agreement shows little, and RPBE has no dispersion, so it binds large fragments too weakly. A star marks what is adsorbed. Each fragment is alone in its cell on a clean face, where a film that grows is crowded and rough. Energies are electronic, with no zero-point energy unless they say so. The slab is Al64Cu24, with its lowest 48 atoms held, in a cell of 1.46 nm² by 22.5 Å, with a dipole correction. Its k-mesh is 3×3 for structures and 3×3 for energies, which are extrapolated from a Gaussian smearing of 0.2 eV. Each energy had a search for lower electronic states. rev-vdW-DF2's also tested for a magnet, and the other methods have spin only where it found one. Free molecules and solids were relaxed in rev-vdW-DF2 too, in cells and meshes of their own, and each method has one cutoff for them and the slab. Atoms count as bonded within 1.22 times the sum of their covalent radii plus 0.1 Å, and hollows of different stacking aren't told apart. Wavenumbers are with the slab held still, so by the reduced mass the stretch of a bond to one of its atoms is too low, by up to about half where that atom is much the lighter.", "search": "The learned potential PET-MAD relaxed 112 starts, which were made by docking it at random sites. It then tried 96 changes to the lowest. Another learned potential relaxed 144 more starts. DFT relaxed 5 of the proposed structures.", "known_errors": ["Against 9 binding energies of H, O and small molecules on Ru, Rh and Ir, derived from measurements, the mean absolute error was 0.33 eV (29% of the mean size) in rev-vdW-DF2, 0.49 (43%) in r²SCAN+rVV10, 0.33 (29%) in optB88-vdW and 0.29 (25%) in RPBE. In rev-vdW-DF2, all of them were too strong. RPBE's error is mostly that of NH₃ and two alkanes, which it binds too weakly or not at all. In rev-vdW-DF2, 7 differences between them of over 0.2 eV (0.61 on average) were 25% off, and 100% had the right sign. So rev-vdW-DF2 missed our pass mark (0.2 eV and 25%, with differences under 50% off and 85% right in sign). Trends between faces are barely tested. No measured case had a halogen, a precursor or a large ligand, or was on Mo or a compound.", "A random 75 early fragments were searched again, about three times as hard and from another seed. In rev-vdW-DF2 that found a state over 0.1 eV lower (3% of a mean formation energy) in 6 of them, by at most 0.8 eV. The larger ones among them had had about 50 to 65 starts on PET-MAD, where later ones have 112."], "first_starts_that_became_something_else_on_PET-MAD": {"CCCHC(CF2)O* + F*": 24, "CFCCHC(CF)O* + F*": 10, "CCCHC(CF)O* + 2 F*": 7, "CCCHC(C)O* + 3 F*": 5, "others": 10}, "formation_energy_eV": {"reaction": "H2O(g) + 5 CH4(g) + 3 HF(g) → CFCCHC(CF2)O* + 12 H2(g)", "rev-vdW-DF2": 7.16, "r²SCAN+rVV10": 8.06, "optB88-vdW": 6.75, "RPBE": 9.32, "range": "2.57 eV, 33% of their mean size (1.31 eV without RPBE)", "signs": "agree"}, "in_rev-vdW-DF2": {"bonded": "O to 2 Al; C to 2 Al (×2); C to 1 Al", "bonds_to_the_slab_Å": {"O1–Al(s)": [1.9, 2.2], "C5–Al(s)": [2.04, 2.29], "C6–Al(s)": [1.99, 2.31], "C8–Al(s)": [2.17]}, "own_bonds_Å": {"O1–C2": 1.35, "C2–C3": 1.38, "C3–C5": 1.43, "C5–C6": 1.39, "C6–F7": 1.41, "C2–C8": 1.48, "C8–F9": 1.38, "C8–F10": 1.39}, "bader_charge_e": -3.34, "bader_charges_e": {"O1": -1.4, "C2": 0.55, "C3": -0.05, "C5": -0.77, "C6": -0.42, "F7": -0.65, "C8": 0.61, "F9": -0.64, "F10": -0.65}, "work_function_eV": {"clean": 4.06, "with_it": 4.55}, "largest_move_of_a_slab_atom_Å": 0.59, "wavenumbers_cm-1": "75 92 117 139 173 182 206 238 267 289 322 363 405 489 508 555 595 697 737 809 871 914 977 1023 1109 1194 1273 1394 1465 3085", "poses_and_their_eV_above_it_on_the_structures_mesh": [["O to 2 Al; C to 2 Al (×2); C to 1 Al", 0.0], ["O to 2 Al; C to 1 Al (×2); C to 2 Al", 0.1], ["O to 2 Al; C to 1 Al (×2); C to 2 Al (×2)", 0.27], ["O to 2 Al; C to 1 Al (×2); C to 2 Al (×2)", 0.3]], "structure_Å": "O1 0.00 0.00 1.69; C2 -0.43 1.10 2.35; C3 -1.78 1.28 2.54; H4 -2.13 2.13 3.14; C5 -2.67 0.47 1.75; C6 -4.03 0.70 1.56; F7 -4.65 1.67 2.37; C8 0.52 2.23 2.39; F9 0.09 3.24 3.23; F10 1.79 1.88 2.82; Al(s) 1.21 0.00 0.22; Al(s) -1.67 -0.81 0.51; Al(s) -2.86 1.81 -0.09; Al(s) -5.11 -0.28 0.20; Al(s) 0.41 2.93 0.33"}, "run_times": ["a search for a fragment's poses with the learned potential PET-MAD (98 atoms): 1,188 s on 16 vCPUs (AMD EPYC).", "relaxations with a learned potential, and not DFT (98 atoms): 29 s on one shared H100.", "rev-vdW-DF2 relaxation of a slab, 6 runs (88 to 98 atoms): 45 to 246 s each on 16 vCPUs (AMD EPYC).", "rev-vdW-DF2 single point on a slab, with a search for lower electronic states, 4 runs (88 to 98 atoms): 23 to 282 s each on 16 vCPUs (AMD EPYC).", "r²SCAN+rVV10 single point on a slab, with a search for lower electronic states, 2 runs (88 to 98 atoms): 96 to 184 s each on 16 vCPUs (AMD EPYC).", "optB88-vdW single point on a slab, with a search for lower electronic states, 2 runs (88 to 98 atoms): 29 to 61 s each on 16 vCPUs (AMD EPYC).", "RPBE single point on a slab, with a search for lower electronic states, 2 runs (88 to 98 atoms): 28 to 44 s each on 16 vCPUs (AMD EPYC).", "rev-vdW-DF2 force constants of an adsorbate by finite differences in the DFT code, 2 runs (98 atoms): 914 to 943 s each on 16 vCPUs (AMD EPYC)."]}